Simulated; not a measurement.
{"formula": "SbP4O12", "space_group": "P2_1", "property": "Mössbauer parameters", "of": {"nucleus": "121Sb"}, "method": {"name": "r²SCAN", "program": "dft", "known_error": "In our tests its isomer shifts missed 16 measured ones by 0.5 mm/s on average, and its quadrupole couplings missed 83 measured ones of various elements, three of them Sb's, by 10% in the median."}, "notes": ["The parameters are for atoms at rest. Velocities are for the γ ray of 37.13 keV. The coupling is eQVzz, for the ground level's tabulated quadrupole moment Q of −543 mb (Stone, IAEA, INDC(NDS)-0833, 2021).", "The hyperfine field rests on the calculated magnetic order, leaves out its orbital and dipolar parts, and isn't given as a value. At Sb in Pd₂MnSb it was 15% too large (Phys. Rev. C 13, OSTI 7362589).", "The isomer shift is against InSb, from the density at the nucleus by a straight line that is fitted to the measured shifts of 16 sites. In our tests that line put InSb itself at +0.47 mm/s, and not at zero. How well it ranks similar crystals hasn't been tested.", "Spin–orbit coupling is left out, which can move the gradients at and beside Sb. In our tests it moved some heavy elements' by next to nothing, and Bi's in Bi₂Se₃ by over half.", "The gradients are those of the magnetic state, whose order, uneven filling of the orbitals or slight distortion can give a site a gradient or an asymmetry that the structure's symmetry forbids.", "The remaining notes are on the crystal's structure and ground state.", "r²SCAN can choose the wrong magnetic order, or give one to a crystal that really has none."], "caution": "The crystal's structure or ground state is in some doubt; see the notes after the results.", "values": {"sites": {"Sb": {"isomer_shift_mm_per_s": -2.2, "quadrupole_coupling_mm_per_s": 5.41, "Vzz_1e21_V_per_m2": -12.3, "asymmetry": 0.15, "Vzz_axis": "at 13° to its shortest bond (to O)", "contact_hyperfine_field_T": null}}}, "structure": {"cell": {"a": 5.343, "b": 13.606, "c": 7.105, "beta": 101.19}, "sites": [["Sb", "2a", 0.0142, 0.008, 0.0989], ["P", "2a", 0.2793, 0.5778, 0.3265], ["P", "2a", 0.4075, 0.9147, 0.492], ["P", "2a", 0.4781, 0.3603, 0.8824], ["P", "2a", 0.4822, 0.1454, 0.9807], ["O", "2a", 0.1133, 0.5064, 0.1873], ["O", "2a", 0.1432, 0.9482, 0.3892], ["O", "2a", 0.1656, 0.6663, 0.387], ["O", "2a", 0.2152, 0.3827, 0.9171], ["O", "2a", 0.2227, 0.1404, 1.0307], ["O", "2a", 0.3067, 0.5983, 0.8754], ["O", "2a", 0.3161, 0.931, 1.027], ["O", "2a", 0.435, 0.8626, 0.673], ["O", "2a", 0.4375, 0.7564, 0.0348], ["O", "2a", 0.4156, 0.5119, 0.5005], ["O", "2a", 0.4706, 0.351, 0.6619], ["O", "2a", 0.5241, 0.6019, 0.225]], "relaxed_in": "r²SCAN", "starting_structure": "a calculated one from the Materials Project"}, "ground_state": {"method": "r²SCAN", "program": "dft", "energy_above_hull_meV_per_atom": 73, "magnetic_order": "ferromagnetic", "kind_of_order_is_decided_in_this_method": false}, "notes_on_the_results": {"notes": ["At Sb the calculation gives a contact hyperfine field of +789.8 T, counted as positive along the crystal's net spin moment.", "By Löwdin's projections, Sb's valence shell holds 1.45 s and 1.59 p electrons, of which the p orbital along the axis of Vzz holds 0.57 electrons, and the two across it 0.51 each on average. These counts move charge from anions to cations, so they compare only between sites with like neighbours, and to about 0.03 electron. In our tests an imbalance of under 0.2 electron followed the gradient poorly. In a few test crystals an s electron was worth about −19 mm/s of shift, and a p electron +1.", "The remaining notes are on the crystal's structure and ground state.", "The crystal's relaxation moved far from the starting structure.", "Another structure of this formula, one from the Materials Project in space group C2/c, lies 31 meV per atom below the crystal.", "The magnetic order is undecided, since a rougher run with opposed spins, which are slight within the atomic spheres, ended near or below parallel spins and wasn't followed up.", "Where a spin is spread over several atoms, as here, the gap in r²SCAN was typically about half of HSE06's in our tests.", "By the formula's charges, its Sb has a partly filled s shell, so in the real crystal those ions may split into two valences, and have no moments. In our tests the lowest forms of BaBiO₃, SrBiO₃ and BiO₂ had two Bi sites and no moments."]}, "run_times": {"this_property": ["r²SCAN single point with electric field gradients (34 atoms, 80 k-points, spin-polarised): 2.5 min on 16 vCPUs (Intel Xeon).", "r²SCAN single point (34 atoms, 80 k-points, spin-polarised): 2.7 min on 16 vCPUs (Intel Xeon).", "Together these used 84 vCPU-minutes."]}}